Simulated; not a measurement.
{"formula": "HoCo2Ge2", "space_group": "I4/mmm", "property": "surface energy and work function", "of": {"face": "(1 0 3)", "termination": "Co, with Ge at 0.35 Å beneath it as cut"}, "method": {"name": "r²SCAN on a slab", "program": "our DFT code", "known_error": "In our r²SCAN tests on four faces of Fe and Ni, work functions were 0.25 to 1.0 eV too low, and Fe's mean surface energy matched measurement; other magnets' are untested."}, "notes": ["The slab was started in the crystal's magnetic order, and no other was tried at the face.", "The surface stress is rough: in our test on one face of a metal, it went from 0.8 to 1.9 N/m with the mesh and the thickness.", "The moments are sizes, for each element's outermost atoms, however deep those lie. Each is within a sphere whose radius is about 0.4 of its atom's shortest bond, so a change in that bond at the face changes the value by that alone.", "The cut breaks 19.5 Ho–Co (3.16 Å), 13.0 Ho–Ge (3.06 to 3.12 Å), 6.5 Co–Co (2.79 to 2.85 Å), 6.5 Co–Ge (2.32 Å) and 3.2 Ge–Ge (2.55 Å) bonds per nm², for the two new faces together.", "The slab is bare and stoichiometric. A learned potential (PET-OMat) chose its cut and starting positions, from which r²SCAN relaxed it. A reconstruction may have been missed, and no other thickness was tried.", "The remaining notes are on the crystal's structure and ground state.", "Ho is calculated as trivalent, with its 4f electrons held in the core, so their moment and levels are left out. Its PAW file is pslibrary's, regenerated with an added f projector that was set by agreement with VASP.", "r²SCAN can give a metal moments that are too large, or that the real one lacks, and can choose the wrong order."], "caution": "The crystal's structure or ground state is in some doubt; see the notes after the results.", "values": {"surface_energy_J_per_m2": 1.31, "work_function_eV": 4.39, "tensile_surface_stress_averaged_over_directions_N_per_m": 0.4, "outer_atoms_move_out_from_slab_middle_A": {"Co": -0.41}, "moment_within_spheres_of_topmost_atoms_μB": {"Co": 1.72}, "their_moment_within_spheres_in_the_crystal_μB": {"Co": 0.88}}, "structure": {"cell": {"a": 3.984, "c": 9.814}, "sites": [["Ho", "2a", 0, 0, 0], ["Co", "4d", 0, 0.5, 0.25], ["Ge", "4e", 0, 0, 0.3703]], "relaxed_in": "r²SCAN", "starting_structure": "a calculated one from the Materials Project", "slab": {"atoms": 50, "thickness_A": 12.6, "surface_cell": {"a": 7.97, "b": 8.02, "gamma": 74.6}}}, "ground_state": {"method": "r²SCAN", "program": "our DFT code", "energy_above_hull_meV_per_atom": 0, "magnetic_order_without_4f_moments": "antiferromagnetic"}, "notes_on_the_results": {"notes": ["The remaining notes are on the crystal's structure and ground state.", "In its magnetic order, a distortion strains the crystal by up to 1.1%, which is averaged out in the structure that is given."]}, "run_times": {"this_property": ["The learned potential PET-OMat, first guess at the structure, which DFT may not use (10 atoms): 10 s on 4 vCPUs (AMD EPYC).", "The learned potential PET-OMat, screening and relaxations of candidate slabs, 3 runs (at most 96 atoms): from 63 s (1 face) to 4.1 min (12 faces) on 16 vCPUs (AMD EPYC), summing to 6.4 min.", "Our DFT code, r²SCAN relaxation in a fixed cell, 5 runs (spin-polarised, cell with vacuum): from 4.0 min (30 atoms, 49 k-points, 5 steps) to 17 min (60 atoms, 20 k-points, 8 steps) on 16 vCPUs (Intel Xeon), summing to 41 min.", "Our DFT code, r²SCAN single point, 10 runs (spin-polarised): from 88 s (10 atoms, 1,400 k-points) to 6.5 min (60 atoms, 50 k-points, cell with vacuum) on 16 vCPUs (Intel Xeon), summing to 36 min.", "Together these used 22 vCPU-hours.", "These runs were for 5 cuts of its faces together."]}}